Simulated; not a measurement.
{"formula": "RbN3", "space_group": "I4/mcm", "property": "orbital make-up of the electronic states", "method": {"name": "r²SCAN, with Löwdin's projections of the states", "program": "our DFT code", "known_error": "In our tests on 61 crystals, our DFT code and VASP agreed within 0.05 eV on a centre and 1 point on a share nine times in ten, but another choice of orbitals often changes a share by 10 to 60% of itself, and typically moves a centre by 0.1 eV, or by 0.3 for an early metal's d and 0.7 for a metal's p."}, "notes": ["Our DFT code projects the states on free atoms' orbitals, made orthogonal by Löwdin's method, and our own script averages over energy, so counts and shares are approximate.", "A shell's centre is the mean energy of the middle 80% of its filled states, over all its element's atoms, and its marks are the means around their 10% and 90% points. Its count includes its share of the bonds, so a formally empty shell has one too.", "What a shell has below the lowest energy that is counted, as in the 2s bands of N, O and F, is left out, so its count can be short.", "Energies are from the valence-band top, and states are counted down to −12 eV, or −17 for Rb 4p. A shell may have gaps between its marks, so its centre is a mean and needn't be a level. Weight in a distant band can pull a mark far out, and the centre too.", "The shares of the highest filled and the lowest empty state are means over any states that are degenerate with them. Those within 0.3 eV can differ, since a flatter band nearby can outweigh that state.", "These states are calculated without spin–orbit coupling, which would split Rb 4p.", "The remaining notes are on the crystal's structure and ground state.", "r²SCAN makes azides too stable beside N₂. So an azide can seem stable though the real one would release energy by giving off N₂.", "The gap in r²SCAN is typically 20 to 30% too narrow, by our tests."], "caution": "Some of these results are doubtful; see the notes after them.", "values": {"filled_shells": {"Rb 4p": {"electrons_per_atom": 6.0, "centre_eV": -9.64, "lower_mark_eV": -9.9, "upper_mark_eV": -9.2}, "N 2p": {"electrons_per_atom": 3.3, "centre_eV": -3.96, "lower_mark_eV": -6.8, "upper_mark_eV": -0.3}}, "shares_within_0.3_eV_of_the_valence_band_top_percent": {"N 2p": 98, "the rest": 2}, "shares_within_0.3_eV_of_the_conduction_band_bottom_percent": {"N 2p": 59, "the rest": 41}, "shares_of_the_highest_filled_state_percent": {"N 2p": 99, "the rest": 1}, "shares_of_the_lowest_empty_state_percent": {"N 2p": 57, "the rest": 43}}, "structure": {"cell": {"a": 6.314, "c": 7.481}, "sites": [["Rb", "4a", 0, 0, 0.25], ["N", "4d", 0, 0.5, 0], ["N", "8h", 0.1318, 0.6318, 0]], "relaxed_in": "r²SCAN", "starting_structure": "a measured one from the Crystallography Open Database"}, "ground_state": {"method": "r²SCAN", "program": "our DFT code", "energy_above_hull_meV_per_atom": 0, "magnetic_order": "none"}, "notes_on_the_results": {"notes": ["The highest energy at which Rb 4p holds most of the states is −9.22 eV, and the next band begins 2.25 eV above that.", "The rest of the states lies in shells that aren't named, such as most elements' outer s, or in no orbital, as between the atoms. At the conduction-band bottom it is so large that the named shells are a poor description. Most metals' empty p shells aren't projected on, so their neighbours' counts and shares take in part of that weight."]}, "run_times": {"this_property": ["Our DFT code, r²SCAN single point with density of states (8 atoms, 6×6×6 k-mesh, 13×13×13 k-mesh for the density of states): 6 s on 16 vCPUs (AMD EPYC)."]}}